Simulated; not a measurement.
{"material": "amorphous SiO₂/largely crystalline HfO₂ with an oxide layer of 75% Ba and 25% Ag", "family": "dipole layers between amorphous silica and largely crystalline hafnia", "design": {"dopant": "Ba", "codopant": "Ag", "share": 25}, "added_cations_1e14_per_cm2": {"Ag": 1.81, "Ba": 5.44}, "method": "Learned potentials made this structure. NEP89 quenched the two films, and PET-MAD relaxed them, and then, with every mass set to 25 u, melted the middle of the stack at 5000 K, held it at 3200 K for 4.5 ps, cooled it to 1400 K in 9 ps and then to 100 K, and relaxed it. r²SCAN at 500 eV (PAW, Γ point, dipole correction) then relaxed it for up to 12 steps, towards 0.12 eV/Å. Atoms tagged 0 stayed where the potentials put them, and those tagged 2 moved as one body. The undoped stacks' and crystalline oxides' values were calculated beforehand in the DFT code, with the same PAW files. A threshold shift is the vacuum step of a blank, which is the same stack with a layer of HfO₂, less this stack's.", "check_against_measurements": "This method missed its check: for six elements, differences between mean shifts were 0.32 V off, where 0.25 was allowed and predicting no change gives 0.44. That supports a large change's direction, and not its size. The other quantities are unchecked. No measured shift was compared for Ag. No measured shift was compared for Ba.", "limits": "There is no silicon channel, gate metal or fixed charge, and the layer was put at the interface by hand. The potentials have no explicit long-range electrostatics. PET-MAD's energies favour large dipoles more than r²SCAN's do, so it probably exaggerates differences between layers. The slab's free faces can set its gap. The melt's height is fixed by an assumed volume for each oxide, which the added thickness mostly repeats.", "note": "This is one small glass. Its step scatters from glass to glass by 0.6 to 1.2 V, depending on the layer, so only the mean of many is a prediction. A state's shares are as the DFT code divides it among the atoms, and another division would give other shares.", "zero_of_the_shifts": "The blank only adds HfO₂ to HfO₂, which should shift nothing, yet its vacuum step lies 0.26 ± 0.05 V from that of the stack with no layer, for an unknown cause. So the zero of these shifts is unsure by about that much, and those from the blank were mostly more negative than the measured ones.", "threshold_shift_of_all_cells_V": {"mean": -1.365, "standard_error": 0.095, "cells": 126, "mean_from_the_stack_with_no_layer": -1.102}, "r2SCAN": {"vacuum_step_hafnia_less_silica_eV": -0.586, "slab_gap_eV": 3.141, "highest_filled_state_shares": {"O": 0.56, "Si": 0.0, "Hf": 0.03, "Ba": 0.02, "Ag": 0.39}, "lowest_empty_state_shares": {"O": 0.56, "Si": 0.37, "Hf": 0.0, "Ba": 0.03, "Ag": 0.04}, "threshold_shift_V": -0.181, "largest_force_left_eV_per_angstrom": 0.09, "dopants": {"Ag": {"effective_coordination_number": 2.45, "oxygen_bond_angstrom": 2.174, "share_of_its_oxygens_on_Si": 0.6, "share_of_its_oxygens_on_Hf": 0.4}, "Ba": {"effective_coordination_number": 5.23, "oxygen_bond_angstrom": 2.683, "share_of_its_oxygens_on_Si": 0.64, "share_of_its_oxygens_on_Hf": 0.45}}, "Si_O_Si_bridges": 42, "oxygens_on_one_Si": 11, "O_O_bonds": 0}, "structure_from_the_learned_potentials": {"cell_angstrom": [10.5, 10.5, 30.0], "elements": "O Si Si O O Si Si O O Si O O O O O O Si Si O O O O O Si O O O O O Si O O Si Si Si O O O O O Si O Si O O Si O Si O O O O O O Si Si Si O Si O Si O O O O O Si Si Si O O O O O Hf O O O O O Hf O Hf O Hf O O O O Hf O O O O O Hf O Hf Hf O Hf O O Hf Hf O O O O Hf O O Hf O O Hf Hf O Hf Hf O Hf Hf O O O Hf O O O O Hf O Hf O O Hf Hf O O O O O O O O O O Ba O Ag Ba Ba Ba O O Ba Ba Ag", "tags": "100010010110110111110011000011111010011100101100100110011100101100100111222212212121221211222221122221211212112212211212111111212112211222111111111111111111111", "positions_angstrom": [[1.698, 6.602, 10.601], [0.858, 0.258, 6.818], [0.683, 7.931, 6.47], [0.767, 7.976, 8.1], [4.287, 1.998, 17.222], [5.648, 7.048, 6.725], [1.409, 3.101, 6.883], [1.022, 9.564, 14.888], [6.904, 7.275, 5.672], [4.503, 3.308, 16.209], [9.967, 9.83, 9.88], [8.52, 2.298, 8.346], [4.094, 2.333, 9.317], [6.036, 9.355, 14.522], [2.857, 6.079, 8.19], [1.992, 1.692, 10.713], [1.924, 9.174, 13.64], [4.961, 1.678, 10.558], [6.896, 6.912, 11.171], [1.993, 9.321, 10.385], [10.346, 3.455, 6.625], [1.143, 9.414, 5.936], [3.128, 3.777, 15.519], [9.378, 0.319, 11.021], [4.306, 6.373, 6.069], [8.108, 4.556, 7.124], [7.948, 8.412, 7.757], [8.141, 2.042, 5.872], [9.383, 10.355, 12.481], [7.585, 2.438, 9.626], [9.708, 7.233, 11.235], [4.381, 6.791, 10.236], [5.582, 7.822, 10.78], [8.178, 8.204, 6.136], [4.983, 8.33, 13.853], [1.36, 10.481, 8.341], [1.685, 6.778, 5.942], [5.101, 2.583, 11.832], [6.211, 8.981, 9.758], [2.184, 10.455, 12.663], [8.206, 0.493, 6.426], [6.148, 6.028, 7.873], [9.344, 4.898, 13.221], [6.993, 0.261, 7.521], [1.295, 7.897, 12.847], [2.59, 0.194, 11.118], [1.627, 2.932, 8.47], [8.802, 3.104, 6.949], [8.713, 1.75, 10.691], [5.395, 8.51, 7.454], [6.852, 3.969, 9.375], [9.43, 3.429, 13.764], [5.049, 8.391, 12.189], [9.749, 0.4, 6.94], [2.838, 5.842, 6.596], [2.633, 2.868, 9.72], [8.393, 6.332, 10.883], [8.462, 4.973, 11.78], [6.639, 9.308, 8.189], [1.596, 1.596, 6.25], [0.671, 6.792, 11.857], [2.412, 4.269, 6.31], [4.181, 0.256, 10.855], [6.4, 1.385, 9.85], [9.667, 7.594, 5.947], [8.064, 9.692, 5.431], [2.992, 5.973, 9.82], [0.899, 9.18, 9.191], [7.376, 5.182, 8.441], [8.462, 6.014, 9.297], [0.368, 5.471, 12.757], [2.899, 4.398, 10.278], [4.606, 6.596, 22.757], [4.276, 8.345, 24.568], [3.127, 10.096, 24.142], [7.085, 4.846, 24.522], [0.118, 5.013, 16.973], [9.529, 8.348, 24.566], [7.127, 10.099, 22.563], [3.758, 3.393, 19.791], [0.464, 1.346, 23.036], [0.876, 2.908, 18.744], [5.72, 4.845, 23.044], [5.632, 10.137, 19.002], [3.13, 3.095, 24.14], [1.832, 4.851, 24.518], [8.651, 4.879, 20.686], [7.133, 6.59, 22.561], [6.047, 4.907, 20.886], [7.282, 10.116, 20.357], [4.603, 3.096, 22.749], [4.602, 10.098, 22.758], [9.854, 6.599, 22.753], [1.831, 1.346, 24.508], [9.528, 4.851, 24.569], [1.723, 10.043, 20.474], [5.986, 8.323, 20.917], [8.383, 6.596, 24.146], [5.718, 1.348, 23.047], [9.526, 1.342, 24.564], [8.382, 3.097, 24.151], [8.466, 1.333, 20.531], [1.878, 3.1, 22.556], [5.008, 4.837, 19.12], [7.486, 6.572, 20.423], [7.134, 3.096, 22.564], [0.636, 9.96, 18.784], [9.854, 3.1, 22.76], [0.644, 8.343, 20.979], [1.929, 2.896, 20.366], [9.848, 10.096, 22.747], [7.087, 8.346, 24.514], [9.804, 1.334, 18.729], [1.878, 10.093, 22.555], [1.882, 6.595, 22.556], [7.581, 3.142, 20.448], [10.09, 4.867, 18.846], [4.272, 1.35, 24.568], [4.714, 8.216, 19.164], [3.13, 6.595, 24.144], [5.927, 1.374, 20.927], [4.856, 1.571, 19.174], [1.898, 6.779, 20.392], [8.689, 6.416, 18.681], [1.038, 4.832, 20.643], [4.95, 4.683, 17.081], [0.469, 4.85, 23.041], [5.669, 2.972, 15.135], [1.835, 8.348, 24.513], [0.722, 6.895, 18.827], [8.46, 8.362, 20.379], [8.381, 10.095, 24.144], [7.084, 1.35, 24.523], [9.643, 8.364, 18.635], [8.861, 3.196, 18.754], [4.274, 4.842, 24.563], [0.468, 8.349, 23.038], [5.716, 8.347, 23.044], [8.492, 10.183, 18.659], [6.084, 6.66, 18.848], [3.536, 6.225, 19.341], [3.89, 8.415, 17.421], [0.684, 1.316, 20.91], [3.11, 8.559, 20.325], [9.151, 8.299, 16.746], [10.083, 1.195, 16.824], [3.004, 0.96, 19.743], [8.604, 5.959, 14.196], [2.962, 6.384, 16.159], [3.398, 8.738, 14.242], [5.694, 0.913, 14.712], [2.467, 10.435, 16.804], [8.909, 10.224, 15.05], [5.856, 4.529, 13.051], [6.212, 3.109, 18.945], [5.154, 6.822, 14.424], [7.141, 6.563, 16.289], [0.645, 3.066, 15.513], [10.262, 6.718, 15.614]]}, "structure_after_r2SCAN": {"cell_angstrom": [10.5, 10.5, 30.0], "elements": "O Si Si O O Si Si O O Si O O O O O O Si Si O O O O O Si O O O O O Si O O Si Si Si O O O O O Si O Si O O Si O Si O O O O O O Si Si Si O Si O Si O O O O O Si Si Si O O O O O Hf O O O O O Hf O Hf O Hf O O O O Hf O O O O O Hf O Hf Hf O Hf O O Hf Hf O O O O Hf O O Hf O O Hf Hf O Hf Hf O Hf Hf O O O Hf O O O O Hf O Hf O O Hf Hf O O O O O O O O O O Ba O Ag Ba Ba Ba O O Ba Ba Ag", "tags": "100010010110110111110011000011111010011100101100100110011100101100100111222212212121221211222221122221211212112212211212111111212112211222111111111111111111111", "positions_angstrom": [[1.811, 6.627, 10.618], [0.858, 0.258, 6.818], [0.683, 7.931, 6.47], [0.767, 7.976, 8.1], [4.886, 2.107, 16.995], [5.648, 7.048, 6.725], [1.409, 3.101, 6.883], [1.298, 9.692, 14.897], [6.904, 7.275, 5.672], [5.136, 3.366, 15.95], [9.97, 9.852, 9.866], [8.52, 2.298, 8.346], [4.116, 2.344, 9.248], [6.173, 9.31, 14.304], [2.857, 6.079, 8.19], [2.041, 1.679, 10.692], [2.051, 9.181, 13.612], [4.968, 1.65, 10.484], [6.977, 6.905, 11.17], [1.996, 9.301, 10.368], [10.346, 3.455, 6.625], [1.143, 9.414, 5.936], [3.818, 3.854, 15.155], [9.468, 0.374, 11.023], [4.306, 6.373, 6.069], [8.108, 4.556, 7.124], [7.948, 8.412, 7.757], [8.141, 2.042, 5.872], [9.654, 10.471, 12.487], [7.6, 2.445, 9.634], [9.792, 7.223, 11.197], [4.482, 6.717, 10.174], [5.652, 7.778, 10.719], [8.178, 8.204, 6.136], [5.076, 8.309, 13.683], [1.36, 10.481, 8.341], [1.685, 6.778, 5.942], [5.056, 2.505, 11.793], [6.269, 8.962, 9.742], [2.358, 10.44, 12.617], [8.206, 0.493, 6.426], [6.148, 6.028, 7.873], [9.482, 4.824, 13.155], [6.993, 0.261, 7.521], [1.325, 7.933, 12.851], [2.645, 0.169, 11.056], [1.627, 2.932, 8.47], [8.802, 3.104, 6.949], [8.721, 1.768, 10.701], [5.395, 8.51, 7.454], [6.852, 3.969, 9.375], [9.686, 3.347, 13.645], [5.036, 8.424, 12.042], [9.749, 0.4, 6.94], [2.838, 5.842, 6.596], [2.662, 2.862, 9.698], [8.475, 6.312, 10.868], [8.583, 4.926, 11.712], [6.639, 9.308, 8.189], [1.596, 1.596, 6.25], [0.754, 6.808, 11.849], [2.412, 4.269, 6.31], [4.206, 0.208, 10.672], [6.425, 1.382, 9.818], [9.667, 7.594, 5.947], [8.064, 9.692, 5.431], [3.053, 5.957, 9.808], [0.899, 9.18, 9.191], [7.376, 5.182, 8.441], [8.479, 6.012, 9.274], [0.499, 5.444, 12.685], [2.932, 4.385, 10.257], [5.413, 6.774, 22.457], [5.083, 8.524, 24.268], [3.934, 10.274, 23.842], [7.892, 5.024, 24.222], [0.969, 5.103, 16.693], [10.336, 8.527, 24.265], [7.934, 10.277, 22.262], [4.561, 3.578, 19.528], [1.27, 1.524, 22.736], [1.672, 3.117, 18.496], [6.527, 5.023, 22.744], [6.398, 10.304, 18.704], [3.937, 3.274, 23.84], [2.639, 5.029, 24.218], [9.444, 5.021, 20.419], [7.94, 6.768, 22.26], [6.852, 5.064, 20.582], [8.061, 10.303, 20.046], [5.41, 3.274, 22.449], [5.409, 10.277, 22.458], [10.661, 6.778, 22.452], [2.638, 1.524, 24.208], [10.335, 5.029, 24.269], [2.48, 10.216, 20.178], [6.778, 8.489, 20.614], [9.19, 6.774, 23.845], [6.525, 1.526, 22.747], [10.333, 1.52, 24.264], [9.188, 3.275, 23.85], [9.252, 1.504, 20.264], [2.685, 3.278, 22.256], [5.811, 4.987, 18.809], [8.299, 6.727, 20.128], [7.94, 3.275, 22.264], [1.404, 10.134, 18.48], [10.661, 3.278, 22.46], [1.424, 8.513, 20.679], [2.74, 3.068, 20.094], [10.655, 10.274, 22.447], [7.894, 8.524, 24.214], [10.624, 1.522, 18.504], [2.685, 10.271, 22.255], [2.689, 6.774, 22.256], [8.346, 3.304, 20.156], [10.878, 4.979, 18.578], [5.079, 1.529, 24.268], [5.512, 8.349, 18.883], [3.937, 6.773, 23.843], [6.717, 1.553, 20.628], [5.611, 1.73, 18.898], [2.671, 6.97, 20.067], [9.562, 6.576, 18.464], [1.815, 5.034, 20.336], [5.576, 4.749, 16.796], [1.276, 5.028, 22.741], [6.292, 2.914, 14.903], [2.642, 8.526, 24.212], [1.593, 7.141, 18.438], [9.235, 8.562, 20.043], [9.188, 10.274, 23.844], [7.891, 1.528, 24.223], [10.375, 8.53, 18.299], [9.641, 3.358, 18.49], [5.081, 5.02, 24.263], [1.274, 8.528, 22.737], [6.523, 8.525, 22.744], [9.264, 10.414, 18.341], [6.897, 6.794, 18.546], [4.342, 6.389, 19.075], [4.82, 8.468, 17.078], [1.443, 1.494, 20.599], [3.868, 8.758, 19.949], [9.618, 8.47, 16.504], [10.903, 1.474, 16.591], [3.774, 1.16, 19.528], [8.757, 5.887, 14.12], [3.382, 6.372, 16.224], [3.527, 8.689, 14.165], [6.094, 0.898, 14.359], [3.209, 10.472, 16.49], [9.367, 10.645, 15.117], [5.921, 4.519, 12.952], [6.984, 3.248, 18.626], [5.304, 6.797, 14.175], [7.334, 7.129, 15.874], [1.299, 3.21, 15.024], [10.519, 6.684, 15.505]]}, "run_times": ["melt and quench of 2 cells with the learned potential PET-MAD, 64 runs (159 atoms): 2,078 to 5,082 s each on 4 vCPUs (AMD EPYC, Intel Xeon).", "r²SCAN relaxation, 126 runs (159 atoms): 127 to 819 s each on 16 vCPUs (AMD EPYC, Intel Xeon).", "HSE06 single point, 4 runs (159 atoms): 568 to 1,014 s each on 16 vCPUs (AMD EPYC, Intel Xeon)."]}